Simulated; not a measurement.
{"formula": "CaPt4Ga6", "space_group": "P-6m2", "property": "optical response and colour of a metal", "method": {"name": "r²SCAN", "program": "dft", "known_error": "In our tests on 21 metals, its reflectance near 633 nm missed the measured one by 4 percentage points in the median, but by 19 to 28 in copper, TiN and AuAl₂, and in an earlier test by 38 in VN."}, "notes": ["The spectrum is that of independent particles, without local fields or spin–orbit coupling. The free electrons' damping isn't calculated, but taken as 0.1 eV. The transitions between bands are smeared by 0.1 eV, and their lifetimes, which would smooth peaks and dips, are left out.", "A reflectance is a flat surface's at normal incidence, and the colour is that of its mirror reflection in daylight. They and ε are means over polarisations. The film is free-standing and has that mean ε, and the sunlight is AM1.5G. The sphere is far smaller than the wavelength, and a value for a range is a mean over photon energy.", "The lowest plasmon is taken as the first energy at which ε₁ rises through zero with an ε₂ under 2, or under 5 if that zero is sharp. The strongest peak of energy loss can lie far higher. Over 8 eV ε₁ often grazes zero, so the plasmon can be many eV wide, and another zero could have counted. Its energy hasn't been tested against measurement."], "values": {"unscreened_plasma_energy_of_free_electrons_eV": 5.07, "least_unscreened_plasma_energy_over_polarisations_eV": 4.09, "polarisation_of_plasmon_and_onset": "along c", "lowest_plasmon_eV": 15.01, "interband_onset_eV": null, "reflectance_percent": {"450 nm": 51, "550 nm": 66, "633 nm": 70, "650 nm": 70}, "permittivity_at_633_nm": {"ε1": -13, "ε2": 16}, "interband_ε2": {"0.5 eV": 107, "0.75 eV": 75, "1 eV": 42, "1.25 eV": 37, "1.5 eV": 27, "2 eV": 15, "3 eV": 9.8, "5 eV": 7.4}, "plasmonic_quality_−ε1/ε2_at_633_nm": 0.81, "colour_CIELAB": {"L*": 85, "a*": -1, "b*": 12, "C*": 12}, "sunlight_absorbed_by_an_opaque_piece_percent": 30, "daylight_through_a_10_nm_film_percent": 31, "width_of_hyperbolic_range_eV": 0.0, "absorption_of_a_small_sphere_in_water_um2_per_um3": {"400 to 700 nm": 22, "700 to 1350 nm": 3.3}, "mean_interband_ε2_from_800_to_2500_nm": 55}, "structure": {"cell": {"a": 7.405, "c": 3.94}, "sites": [["Ca", "1a", 0, 0, 0], ["Pt", "1c", "1/3", "2/3", 0], ["Pt", "3k", 0.7971, 0.2029, 0.5], ["Ga", "3j", 0.5314, 0.4686, 0], ["Ga", "3k", 0.1932, 0.8068, 0.5]], "relaxed_in": "r²SCAN", "starting_structure": "a calculated one from the Alexandria database"}, "ground_state": {"method": "r²SCAN", "program": "dft", "energy_above_hull_meV_per_atom": 14, "magnetic_order": "none"}, "notes_on_the_results": {"notes": ["The free electrons' plasma energy is 5.07 eV (4.1 across c and 6.6 along c). The plasmon is given for light polarised along c, where the crystal conducts best. That polarisation's ε₁ first rises through zero at 3.75 eV, but with an ε₂ of 6.3 that is too damped to count as a plasmon. The lowest zero that is sharp, or has little loss, is the plasmon at 15.01 eV.", "For light polarised along c, the ε₂ of the transitions between bands is already over 1 at 0.3 eV, the lowest energy that is looked at, so no onset is given. A clear window, in which it stays under 1 just above the plasmon, is looked for only where the plasmon lies under 5 eV.", "At 633 nm, by axis, ε is −10 + 18i across c and −18 + 11i along c. Depending on the polarisation, it reflects 65% across c and 79% along c, a contrast of 14 points.", "The absorption of a small sphere of it in water has no strong, clear peak between 0.5 and 5 eV, but rises to 64 μm² per μm³ by 5 eV. The sphere's plasmon needs ε₁ near −3.5 and a small ε₂.", "From 3.76 eV to 4.29 eV, ε₁ is negative for one polarisation and positive for another, and that is the widest of several such stretches. But to count as hyperbolic it has to be larger in size than ε₂ in both, and no such range is 0.05 eV wide. Within that stretch it comes nearest at 4.08 eV, where ε is −1.5 + 8.4i across c and 1.4 + 7.5i along c."]}, "run_times": {"this_property": ["r²SCAN single point with independent-particle optics (11 atoms, 396 k-points, 164 bands, k·p interpolation between the k-points): 2.2 min on 4 vCPUs (AMD EPYC)."]}}